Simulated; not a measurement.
{"formula": "RuIr6Zn", "space_group": "P4/mmm", "property": "relaxed structure and formation energy", "method": {"name": "r²SCAN", "program": "dft", "known_error": "On alloys and other crystals with few anions or none in our tests, it missed measured formation enthalpies by 0.05 eV per atom and volumes by 1.5% on average. Its competing phases and elements may have used any of our builds. Put on one zero, their energies agreed within 0.13 meV per atom in nine of ten, but about one magnetic run in fifty ended in another state."}, "notes": ["A learned potential took the relaxation's first steps, and DFT finished it. No distortion of lower symmetry was looked for, except any that an order of spins or orbitals brings, so the crystal may be unstable against one.", "The values with spin–orbit coupling rest on a further run, with no atom moved. All the others leave it out.", "The hull is built from a list of measured and predicted phases of these elements, in the same method. Most of those were relaxed by a learned potential and then loosely by DFT, which in a few left the potential's cell as it was.", "In our tests the cohesive energies of 22 transition metals missed by 0.4 eV per atom on average, and a compound carries its elements' errors in proportion.", "The states at the Fermi level are averaged over about 0.1 eV.", "A label such as Ir1 counts that element's sites, in the structure's order.", "The formation energy is relative to hcp Ru, fcc Ir and hcp Zn.", "Our list of phases has no other structure of this formula, so none was compared."], "values": {"formation_energy_eV_per_atom": -0.053, "energy_above_hull_meV_per_atom": 35, "cohesive_energy_eV_per_atom": 6.37, "band_gap_eV": 0.0, "states_at_fermi_level_per_eV_per_atom": 0.73, "unenhanced_sommerfeld_coefficient_mJ_per_K2_per_mol_of_atoms": 1.71, "density_g_per_cm3": 19.51, "volume_Å3_per_atom": 14.04, "magnetic_order": "none", "formation_energy_with_spin_orbit_eV_per_atom": -0.057, "band_gap_with_spin_orbit_eV": 0.0, "states_at_fermi_level_with_spin_orbit_per_eV_per_atom": 0.73, "dimensions_of_bonding": 3, "is_polar": false, "nearest_neighbours_Å": {"Ir–Ir": 2.68, "Ru–Ir": 2.68, "Ir–Zn": 2.71}, "neighbours": {"Ru": "12 Ir (8 at 2.68 and 4 at 2.71 Å) [cuboctahedron]", "Ir1": "8 Ir at 2.68 Å and 4 Ru at 2.71 Å [cuboctahedron]", "Ir2": "4 Zn at 2.71 Å and 8 Ir at 2.73 Å [cuboctahedron]", "Ir3": "2 Ru at 2.68 Å, 8 Ir (2 at 2.68, 4 at 2.71 and 2 at 2.73 Å) and 2 Zn at 2.73 Å [cuboctahedron]", "Zn": "12 Ir (4 at 2.71 and 8 at 2.73 Å) [cuboctahedron]"}, "shortest_distances_of_other_pairs_Å": {"Ru–Ru": 3.83, "Zn–Zn": 3.83, "Ru–Zn": 3.83}, "lowest_mixture_of_other_formulas": [{"formula": "RuIr5", "space_group": "Cmmm", "share_of_atoms": 0.75, "formation_energy_eV_per_atom": -0.038, "structure_is_from": "Alexandria"}, {"formula": "IrZn", "space_group": "C2/m", "share_of_atoms": 0.25, "formation_energy_eV_per_atom": -0.24, "structure_is_from": "OQMD"}], "energy_above_that_mixture_meV_per_atom": 35}, "structure": {"cell": {"a": 3.83, "c": 7.66}, "sites": [["Ru", "1a", 0, 0, 0], ["Ir", "1c", 0.5, 0.5, 0], ["Ir", "1d", 0.5, 0.5, 0.5], ["Ir", "4i", 0, 0.5, 0.2455], ["Zn", "1b", 0, 0, 0.5]], "relaxed_in": "r²SCAN", "before_relaxation": {"source": "a calculated one from the Alexandria database", "space_group": "P4/mmm", "cell": {"a": 3.866, "c": 7.721}, "sites": [["Ru", "1a", 0, 0, 0], ["Ir", "1c", 0.5, 0.5, 0], ["Ir", "1d", 0.5, 0.5, 0.5], ["Ir", "4i", 0, 0.5, 0.2455], ["Zn", "1b", 0, 0, 0.5]]}}, "notes_on_the_results": {"notes": ["No lower state came from starting with parallel or opposed spins."]}, "run_times": {"relaxation_and_ground_state": ["The learned potential PET-MAD, first guess at the structure, which DFT may not use (8 atoms): 10 s on 4 vCPUs (AMD EPYC).", "r²SCAN single point, 11 runs (8 atoms): from 6 s (294 k-points, light settings) to 17 s (294 k-points, spin-polarised, light settings) on 4 vCPUs (AMD EPYC), summing to 2.2 min.", "r²SCAN relaxation (8 atoms, 384 k-points, 4 steps): 13 s on 4 vCPUs (AMD EPYC).", "r²SCAN single point with band energies (8 atoms, 384 k-points, bands at 175 k-points): 18 s on 4 vCPUs (AMD EPYC).", "r²SCAN single point with density of states (8 atoms, 216 k-points, 1,728-point k-mesh for the density of states): 17 s on 4 vCPUs (AMD EPYC).", "r²SCAN+SOC single point with density of states (8 atoms, 216 k-points, 1,728-point k-mesh for the density of states): 21 s on 16 vCPUs (AMD EPYC).", "Together these used 18 vCPU-minutes."]}}